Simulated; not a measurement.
{"formula": "Ca2TiGeO6", "space_group": "P4/mmm", "property": "elastic stiffness", "method": {"name": "r²SCAN, from the stresses under strains of about 1% with the atoms relaxed, at 0 K", "program": "dft", "known_error": "In our tests of r²SCAN on semiconductors and insulators without moments, the bulk modulus was typically 6% from the measured one (167 crystals), and the shear modulus 4%, mostly too high (57)."}, "notes": ["The constants are the independent ones, in Voigt's notation, with x along a and y in the plane of a and b.", "The first three moduli are a polycrystal's, as Hill's means of Reuss's and Voigt's bounds, and they give the sound speeds and the Debye temperature. The hydrostatic bulk modulus is a single crystal's, in the limit of zero pressure. The minimum conductivity is Cahill's estimate of what vibrations alone would carry in the same solid fully disordered, at high temperature, and isn't the crystal's.", "An elastically stable crystal can still have unstable vibrations.", "The remaining notes are on the crystal's structure and ground state.", "In a wide-gap oxide of Ti, V, Nb, Ta, Mo or W, the gap in r²SCAN is typically 0 to 15% below the measured edge of absorption, by our tests."], "values": {"bulk_modulus_GPa": 201, "shear_modulus_GPa": 125, "young_modulus_GPa": 310, "poisson_ratio": 0.24, "elastically_stable": true, "elastic_constants_GPa": {"C11": 373, "C12": 120, "C13": 116, "C33": 358, "C44": 125, "C66": 123}, "density_g_per_cm3": 4.52, "hydrostatic_bulk_modulus_GPa": 201, "bulk_modulus_bounds_GPa": [201, 201], "shear_modulus_bounds_GPa": [125, 125], "universal_anisotropy_index": 0.0, "bulk_over_shear_modulus": 1.61, "young_moduli_along_x_y_z_GPa": [316, 316, 304], "linear_compressibilities_along_x_y_z_per_TPa": [1.62, 1.62, 1.74], "longitudinal_sound_speed_km_per_s": 9.02, "transverse_sound_speed_km_per_s": 5.26, "mean_sound_speed_km_per_s": 5.83, "debye_temperature_K": 783, "minimum_lattice_thermal_conductivity_W_per_m_K": 2.2}, "structure": {"cell": {"a": 5.345, "c": 3.818}, "sites": [["Ca", "2e", 0, 0.5, 0.5], ["Ti", "1a", 0, 0, 0], ["Ge", "1c", 0.5, 0.5, 0], ["O", "1b", 0, 0, 0.5], ["O", "1d", 0.5, 0.5, 0.5], ["O", "4j", 0.2547, 0.2547, 0]], "relaxed_in": "r²SCAN", "starting_structure": "a calculated one from the Alexandria database"}, "ground_state": {"method": "r²SCAN", "program": "dft", "energy_above_hull_meV_per_atom": 67, "magnetic_order": "none"}, "run_times": {"this_property": ["r²SCAN relaxation in a fixed cell for the elastic constants, 2 runs (10 atoms, 160 k-points, 3 steps): 8 to 9 s each on 16 vCPUs (Intel Xeon).", "r²SCAN relaxation in a fixed cell for the elastic constants, 2 runs (10 atoms, 160 k-points, 3 steps): 13 to 17 s each on 4 vCPUs (Intel Xeon).", "Together these used 6.5 vCPU-minutes."]}}